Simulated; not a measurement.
{"series": "H at one Ga vacancy (at Ga110, a vacancy of Ga) in a stack of Al₂O₃ on GaN(0001), by the number of passivating atoms", "what_changes": "the number of passivating atoms", "about": "These values are gathered from the members' own records, and the series may have further members that aren't given here. A pair of members is compared in the methods that have both. The methods disagree on it if two put it in opposite orders, each by more than any stated margin, and it's otherwise too close to tell if one is within that margin. Signs are counted likewise. A percentage is null where the mean size is within the margin. Agreement between methods doesn't show that they're right.", "quantities": [{"quantity": "the binding energy against the free atoms or radicals, in eV, with the Fermi level at mid-gap in GaN", "methods_and_checks": ["Plane-wave PAW DFT, with waves that fade out about a cutoff of 510 eV and end at 561, the one k-point (¼, ¼, ¼) and 0.01 eV of Gaussian smearing. The meta-GGA r²SCAN and the screened hybrid HSE06 each relaxed all the atoms, at a fixed lattice. The learned potential PET-MAD proposed the forms. Each defect is in its lowest held charge, and a group such as OH is whole unless a note says otherwise. A layer's band edges are calculated apart, in the same functional on a k-mesh, and lined up by the potential at its inner atoms. They are the bulk material's, and lack a thin layer's confinement, though a monolayer's are those of the lone sheet. A crystal's have r²SCAN's shift from spin–orbit coupling, which nothing else has, and a glass's lie in the tails of its bands. Against 10 measured activation energies of H₂'s reaction with dangling bonds and of the H's loss, with zero-point terms, HSE06 was 0.35 eV off on average (16% of their size). That missed our marks, but beat predicting no change between like cases. The others' mean misses were: HISS 0.36 eV (17%), r²SCAN 0.39 eV (18%). At the Si and Ge of a channel, its barriers counted from H₂ in the gas were on average 0.33 eV too low (21%), and its energies to free an H atom 0.48 eV too high (18%). Some of the measured barriers count from H₂ dissolved in the oxide, which could move that first error by 0.1 eV (6%) either way. Those are all in Si, SiGe, SiC or SiO₂, and no other material's, passivant's or step's energy was checked. r²SCAN's anharmonic X–H stretches were on average 2.6% from 12 measured ones, some of them on free surfaces. That failed our check, as it did no better between like cases than predicting no change. Against 10 measured levels of dangling bonds at Si and SiC under SiO₂, HSE06 was 0.58 eV off on average (28% of the gap). That failed our check, as it did no better between like cases than predicting no change. On Si its +1/0 levels were on average 0.31 eV too low (28%), and its 0/−1 levels 0.13 eV too high (12%). On SiC those of a C adatom over a second-layer C, which may not be the measured centre, were 2.01 eV too high (62%). On the hollow site, which was tried afterwards, its +1/0 level was 0.43 eV too low (13%), and its 0/−1 level 0.92 eV too high (28%). Against 46 measured levels of main-group defects in bulk crystals, placed in the middle of such stacks' channels, HSE06 gave a value for 43, and was 0.13 eV off on average (7% of the gap). That missed our marks, but beat predicting no change between like cases. Against 24 measured levels of transition metals placed likewise, HSE06 was 0.18 eV off on average (13% of the gap). That passed our check. Against 9 measured levels in insulators, which are less surely assigned, HSE06 gave a value for 7, and was 0.54 eV off on average (8% of the insulator's calculated gap), mostly too low. That missed our marks, but beat predicting no change between like cases. Against 36 measured valence offsets at insulators, HSE06 was 0.73 eV off on average (36% of their size), mostly too low. That missed our marks, but beat predicting no change between like cases. HSE06's isotropic hyperfine couplings were a median of 22% from 9 measured ones. That missed our marks, but beat predicting no change between like cases. For Al₂O₃ on GaN(0001), the HSE06 barrier for holes from GaN into amorphous Al₂O₃, at its (0001) face, is 0.65 eV (60%) under the median of 5 laboratories' measurements, which span 1.4 eV. For Al₂O₃ on GaN(0001), the HSE06 barrier for holes from GaN into amorphous Al₂O₃, at its (000-1) face, is 0.56 eV (28%) under one laboratory's measurement. For Al₂O₃ on GaN(0001), the HSE06 barrier for electrons from GaN into amorphous Al₂O₃, at its (0001) face, is 0.40 eV (18%) under one laboratory's measurement. On Al₂O₃ on GaN(0001): The disorder of so small a cell leaves a built-in field of about 0.9 V/nm in the film, in HSE06, which shifts its levels with depth. The Al₂O₃ has partly ordered, following the crystal, with its O in five planes, so it is no true glass, though its band edges are taken as the glass's."], "members": [{"member": "H", "note": "At mid-gap HSE06 has the charge +2 when bare, and −1 with the passivant. Bare: In HSE06's charge +4, +3, +2 and +1 a neighbouring N has moved into the vacant site and left its own, which makes another defect. So a level between such a charge and another joins two different defects. Bare: In HSE06 these atoms have left their sites in the clean stack, by up to 2.1 Å: in charge +4, +3 and +2, O151 and O225; in charge +1, N125, O151 and O225. The energies and levels of such a charge include that rearrangement. Bare: In charge +1 the atoms ended in different forms in HSE06 and r²SCAN, so part of their difference is one of structure. Bare: In HSE06's charge +4, +3, +2 and +1 the stack has rebonded well beyond the defect, and an atom over 5 Å away has moved by over 1 Å. Its energy and levels include that rearrangement. With the passivant: In HSE06's charge +5, +4, +3 and +2 a neighbouring N has moved into the vacant site and left its own, which makes another defect. So a level between such a charge and another joins two different defects. With the passivant: In HSE06 these atoms have left their sites in the clean stack, by up to 2.1 Å: in charge +5, +4, +3 and +2, O151 and O225. The energies and levels of such a charge include that rearrangement. With the passivant: In HSE06's charge +5, +4, +3 and +2 the stack has rebonded well beyond the defect, and an atom over 5 Å away has moved by over 1 Å. Its energy and levels include that rearrangement. ", "HSE06": 4.31, "HISS": 4.8, "r²SCAN": 4.98}, {"member": "2 H", "note": "At mid-gap HSE06 has the charge +2 when bare, and −1 with the passivant. Bare: In HSE06's charge +4, +3, +2 and +1 a neighbouring N has moved into the vacant site and left its own, which makes another defect. So a level between such a charge and another joins two different defects. Bare: In HSE06 these atoms have left their sites in the clean stack, by up to 2.1 Å: in charge +4, +3 and +2, O151 and O225; in charge +1, N125, O151 and O225. The energies and levels of such a charge include that rearrangement. Bare: In charge +1 the atoms ended in different forms in HSE06 and r²SCAN, so part of their difference is one of structure. Bare: In HSE06's charge +4, +3, +2 and +1 the stack has rebonded well beyond the defect, and an atom over 5 Å away has moved by over 1 Å. Its energy and levels include that rearrangement. With the passivant: In HSE06 these atoms have left their sites in the clean stack, by up to 2.4 Å: in charge +5, +4 and +3, N125, O151 and O225; in charge +2 and +1, N125 and O151. The energies and levels of such a charge include that rearrangement. With the passivant: In charge +1 the atoms ended in different forms in HSE06 and r²SCAN, so part of their difference is one of structure. With the passivant: In HSE06's charge +5 the stack has rebonded well beyond the defect, and an atom over 5 Å away has moved by over 1 Å. Its energy and levels include that rearrangement. ", "HSE06": 9.38, "HISS": 9.9, "r²SCAN": 9.95}, {"member": "3 H", "note": "At mid-gap HSE06 has the charge +2 when bare, and 0 with the passivant. Bare: In HSE06's charge +4, +3, +2 and +1 a neighbouring N has moved into the vacant site and left its own, which makes another defect. So a level between such a charge and another joins two different defects. Bare: In HSE06 these atoms have left their sites in the clean stack, by up to 2.1 Å: in charge +4, +3 and +2, O151 and O225; in charge +1, N125, O151 and O225. The energies and levels of such a charge include that rearrangement. Bare: In charge +1 the atoms ended in different forms in HSE06 and r²SCAN, so part of their difference is one of structure. Bare: In HSE06's charge +4, +3, +2 and +1 the stack has rebonded well beyond the defect, and an atom over 5 Å away has moved by over 1 Å. Its energy and levels include that rearrangement. With the passivant: In charge +1 the atoms ended in different forms in HSE06 and r²SCAN, so part of their difference is one of structure.", "HSE06": 13.59, "HISS": 14.17, "r²SCAN": 14.01}], "agreement": {"margin": 0.05, "all methods": {"on_each_member's_sign": {"agree": 3, "disagree": 0}, "on_each_pair's_order": {"agree": 3, "disagree": 0}}, "HISS against HSE06": {"on_each_member's_sign": {"agree": 3, "disagree": 0}, "on_each_pair's_order": {"agree": 3, "disagree": 0}, "mean_difference": 0.53, "mean_absolute_difference_as_percent_of_the_mean_size": 5.8, "mean_absolute_difference_in_changes_between_members_as_percent_of_their_mean_size": 1.0}, "r²SCAN against HSE06": {"on_each_member's_sign": {"agree": 3, "disagree": 0}, "on_each_pair's_order": {"agree": 3, "disagree": 0}, "mean_difference": 0.553, "mean_absolute_difference_as_percent_of_the_mean_size": 6.1, "mean_absolute_difference_in_changes_between_members_as_percent_of_their_mean_size": 2.7}}}, {"quantity": "the energy that passivation takes up, in eV, with atoms exchanged with their elements and the Fermi level at mid-gap in GaN", "methods_and_checks": ["Plane-wave PAW DFT, with waves that fade out about a cutoff of 510 eV and end at 561, the one k-point (¼, ¼, ¼) and 0.01 eV of Gaussian smearing. The meta-GGA r²SCAN and the screened hybrid HSE06 each relaxed all the atoms, at a fixed lattice. The learned potential PET-MAD proposed the forms. Each defect is in its lowest held charge, and a group such as OH is whole unless a note says otherwise. A layer's band edges are calculated apart, in the same functional on a k-mesh, and lined up by the potential at its inner atoms. They are the bulk material's, and lack a thin layer's confinement, though a monolayer's are those of the lone sheet. A crystal's have r²SCAN's shift from spin–orbit coupling, which nothing else has, and a glass's lie in the tails of its bands. Against 10 measured activation energies of H₂'s reaction with dangling bonds and of the H's loss, with zero-point terms, HSE06 was 0.35 eV off on average (16% of their size). That missed our marks, but beat predicting no change between like cases. The others' mean misses were: HISS 0.36 eV (17%), r²SCAN 0.39 eV (18%). At the Si and Ge of a channel, its barriers counted from H₂ in the gas were on average 0.33 eV too low (21%), and its energies to free an H atom 0.48 eV too high (18%). Some of the measured barriers count from H₂ dissolved in the oxide, which could move that first error by 0.1 eV (6%) either way. Those are all in Si, SiGe, SiC or SiO₂, and no other material's, passivant's or step's energy was checked. r²SCAN's anharmonic X–H stretches were on average 2.6% from 12 measured ones, some of them on free surfaces. That failed our check, as it did no better between like cases than predicting no change. Against 10 measured levels of dangling bonds at Si and SiC under SiO₂, HSE06 was 0.58 eV off on average (28% of the gap). That failed our check, as it did no better between like cases than predicting no change. On Si its +1/0 levels were on average 0.31 eV too low (28%), and its 0/−1 levels 0.13 eV too high (12%). On SiC those of a C adatom over a second-layer C, which may not be the measured centre, were 2.01 eV too high (62%). On the hollow site, which was tried afterwards, its +1/0 level was 0.43 eV too low (13%), and its 0/−1 level 0.92 eV too high (28%). Against 46 measured levels of main-group defects in bulk crystals, placed in the middle of such stacks' channels, HSE06 gave a value for 43, and was 0.13 eV off on average (7% of the gap). That missed our marks, but beat predicting no change between like cases. Against 24 measured levels of transition metals placed likewise, HSE06 was 0.18 eV off on average (13% of the gap). That passed our check. Against 9 measured levels in insulators, which are less surely assigned, HSE06 gave a value for 7, and was 0.54 eV off on average (8% of the insulator's calculated gap), mostly too low. That missed our marks, but beat predicting no change between like cases. Against 36 measured valence offsets at insulators, HSE06 was 0.73 eV off on average (36% of their size), mostly too low. That missed our marks, but beat predicting no change between like cases. HSE06's isotropic hyperfine couplings were a median of 22% from 9 measured ones. That missed our marks, but beat predicting no change between like cases. For Al₂O₃ on GaN(0001), the HSE06 barrier for holes from GaN into amorphous Al₂O₃, at its (0001) face, is 0.65 eV (60%) under the median of 5 laboratories' measurements, which span 1.4 eV. For Al₂O₃ on GaN(0001), the HSE06 barrier for holes from GaN into amorphous Al₂O₃, at its (000-1) face, is 0.56 eV (28%) under one laboratory's measurement. For Al₂O₃ on GaN(0001), the HSE06 barrier for electrons from GaN into amorphous Al₂O₃, at its (0001) face, is 0.40 eV (18%) under one laboratory's measurement. On Al₂O₃ on GaN(0001): The disorder of so small a cell leaves a built-in field of about 0.9 V/nm in the film, in HSE06, which shifts its levels with depth. The Al₂O₃ has partly ordered, following the crystal, with its O in five planes, so it is no true glass, though its band edges are taken as the glass's."], "members": [{"member": "H", "note": "At mid-gap HSE06 has the charge +2 when bare, and −1 with the passivant. Bare: In HSE06's charge +4, +3, +2 and +1 a neighbouring N has moved into the vacant site and left its own, which makes another defect. So a level between such a charge and another joins two different defects. Bare: In HSE06 these atoms have left their sites in the clean stack, by up to 2.1 Å: in charge +4, +3 and +2, O151 and O225; in charge +1, N125, O151 and O225. The energies and levels of such a charge include that rearrangement. Bare: In charge +1 the atoms ended in different forms in HSE06 and r²SCAN, so part of their difference is one of structure. Bare: In HSE06's charge +4, +3, +2 and +1 the stack has rebonded well beyond the defect, and an atom over 5 Å away has moved by over 1 Å. Its energy and levels include that rearrangement. With the passivant: In HSE06's charge +5, +4, +3 and +2 a neighbouring N has moved into the vacant site and left its own, which makes another defect. So a level between such a charge and another joins two different defects. With the passivant: In HSE06 these atoms have left their sites in the clean stack, by up to 2.1 Å: in charge +5, +4, +3 and +2, O151 and O225. The energies and levels of such a charge include that rearrangement. With the passivant: In HSE06's charge +5, +4, +3 and +2 the stack has rebonded well beyond the defect, and an atom over 5 Å away has moved by over 1 Å. Its energy and levels include that rearrangement. ", "HSE06": -2.04, "HISS": -2.54, "r²SCAN": -2.65}, {"member": "2 H", "note": "At mid-gap HSE06 has the charge +2 when bare, and −1 with the passivant. Bare: In HSE06's charge +4, +3, +2 and +1 a neighbouring N has moved into the vacant site and left its own, which makes another defect. So a level between such a charge and another joins two different defects. Bare: In HSE06 these atoms have left their sites in the clean stack, by up to 2.1 Å: in charge +4, +3 and +2, O151 and O225; in charge +1, N125, O151 and O225. The energies and levels of such a charge include that rearrangement. Bare: In charge +1 the atoms ended in different forms in HSE06 and r²SCAN, so part of their difference is one of structure. Bare: In HSE06's charge +4, +3, +2 and +1 the stack has rebonded well beyond the defect, and an atom over 5 Å away has moved by over 1 Å. Its energy and levels include that rearrangement. With the passivant: In HSE06 these atoms have left their sites in the clean stack, by up to 2.4 Å: in charge +5, +4 and +3, N125, O151 and O225; in charge +2 and +1, N125 and O151. The energies and levels of such a charge include that rearrangement. With the passivant: In charge +1 the atoms ended in different forms in HSE06 and r²SCAN, so part of their difference is one of structure. With the passivant: In HSE06's charge +5 the stack has rebonded well beyond the defect, and an atom over 5 Å away has moved by over 1 Å. Its energy and levels include that rearrangement. ", "HSE06": -4.85, "HISS": -5.37, "r²SCAN": -5.28}, {"member": "3 H", "note": "At mid-gap HSE06 has the charge +2 when bare, and 0 with the passivant. Bare: In HSE06's charge +4, +3, +2 and +1 a neighbouring N has moved into the vacant site and left its own, which makes another defect. So a level between such a charge and another joins two different defects. Bare: In HSE06 these atoms have left their sites in the clean stack, by up to 2.1 Å: in charge +4, +3 and +2, O151 and O225; in charge +1, N125, O151 and O225. The energies and levels of such a charge include that rearrangement. Bare: In charge +1 the atoms ended in different forms in HSE06 and r²SCAN, so part of their difference is one of structure. Bare: In HSE06's charge +4, +3, +2 and +1 the stack has rebonded well beyond the defect, and an atom over 5 Å away has moved by over 1 Å. Its energy and levels include that rearrangement. With the passivant: In charge +1 the atoms ended in different forms in HSE06 and r²SCAN, so part of their difference is one of structure.", "HSE06": -6.8, "HISS": -7.39, "r²SCAN": -7.0}], "agreement": {"margin": 0.05, "all methods": {"on_each_member's_sign": {"agree": 3, "disagree": 0}, "on_each_pair's_order": {"agree": 3, "disagree": 0}}, "HISS against HSE06": {"on_each_member's_sign": {"agree": 3, "disagree": 0}, "on_each_pair's_order": {"agree": 3, "disagree": 0}, "mean_difference": -0.537, "mean_absolute_difference_as_percent_of_the_mean_size": 11.8, "mean_absolute_difference_in_changes_between_members_as_percent_of_their_mean_size": 1.9}, "r²SCAN against HSE06": {"on_each_member's_sign": {"agree": 3, "disagree": 0}, "on_each_pair's_order": {"agree": 3, "disagree": 0}, "mean_difference": -0.413, "mean_absolute_difference_as_percent_of_the_mean_size": 9.1, "mean_absolute_difference_in_changes_between_members_as_percent_of_their_mean_size": 8.6}}}, {"quantity": "the level +5/+4 with the passivant, in eV over the valence edge of GaN", "methods_and_checks": ["Plane-wave PAW DFT, with waves that fade out about a cutoff of 510 eV and end at 561, the one k-point (¼, ¼, ¼) and 0.01 eV of Gaussian smearing. The meta-GGA r²SCAN and the screened hybrid HSE06 each relaxed all the atoms, at a fixed lattice. The learned potential PET-MAD proposed the forms. Each defect is in its lowest held charge, and a group such as OH is whole unless a note says otherwise. A layer's band edges are calculated apart, in the same functional on a k-mesh, and lined up by the potential at its inner atoms. They are the bulk material's, and lack a thin layer's confinement, though a monolayer's are those of the lone sheet. A crystal's have r²SCAN's shift from spin–orbit coupling, which nothing else has, and a glass's lie in the tails of its bands. Against 10 measured activation energies of H₂'s reaction with dangling bonds and of the H's loss, with zero-point terms, HSE06 was 0.35 eV off on average (16% of their size). That missed our marks, but beat predicting no change between like cases. The others' mean misses were: HISS 0.36 eV (17%), r²SCAN 0.39 eV (18%). At the Si and Ge of a channel, its barriers counted from H₂ in the gas were on average 0.33 eV too low (21%), and its energies to free an H atom 0.48 eV too high (18%). Some of the measured barriers count from H₂ dissolved in the oxide, which could move that first error by 0.1 eV (6%) either way. Those are all in Si, SiGe, SiC or SiO₂, and no other material's, passivant's or step's energy was checked. r²SCAN's anharmonic X–H stretches were on average 2.6% from 12 measured ones, some of them on free surfaces. That failed our check, as it did no better between like cases than predicting no change. Against 10 measured levels of dangling bonds at Si and SiC under SiO₂, HSE06 was 0.58 eV off on average (28% of the gap). That failed our check, as it did no better between like cases than predicting no change. On Si its +1/0 levels were on average 0.31 eV too low (28%), and its 0/−1 levels 0.13 eV too high (12%). On SiC those of a C adatom over a second-layer C, which may not be the measured centre, were 2.01 eV too high (62%). On the hollow site, which was tried afterwards, its +1/0 level was 0.43 eV too low (13%), and its 0/−1 level 0.92 eV too high (28%). Against 46 measured levels of main-group defects in bulk crystals, placed in the middle of such stacks' channels, HSE06 gave a value for 43, and was 0.13 eV off on average (7% of the gap). That missed our marks, but beat predicting no change between like cases. Against 24 measured levels of transition metals placed likewise, HSE06 was 0.18 eV off on average (13% of the gap). That passed our check. Against 9 measured levels in insulators, which are less surely assigned, HSE06 gave a value for 7, and was 0.54 eV off on average (8% of the insulator's calculated gap), mostly too low. That missed our marks, but beat predicting no change between like cases. Against 36 measured valence offsets at insulators, HSE06 was 0.73 eV off on average (36% of their size), mostly too low. That missed our marks, but beat predicting no change between like cases. HSE06's isotropic hyperfine couplings were a median of 22% from 9 measured ones. That missed our marks, but beat predicting no change between like cases. For Al₂O₃ on GaN(0001), the HSE06 barrier for holes from GaN into amorphous Al₂O₃, at its (0001) face, is 0.65 eV (60%) under the median of 5 laboratories' measurements, which span 1.4 eV. For Al₂O₃ on GaN(0001), the HSE06 barrier for holes from GaN into amorphous Al₂O₃, at its (000-1) face, is 0.56 eV (28%) under one laboratory's measurement. For Al₂O₃ on GaN(0001), the HSE06 barrier for electrons from GaN into amorphous Al₂O₃, at its (0001) face, is 0.40 eV (18%) under one laboratory's measurement. On Al₂O₃ on GaN(0001): The disorder of so small a cell leaves a built-in field of about 0.9 V/nm in the film, in HSE06, which shifts its levels with depth. The Al₂O₃ has partly ordered, following the crystal, with its O in five planes, so it is no true glass, though its band edges are taken as the glass's."], "members": [{"member": "H", "note": "Bare: In HSE06's charge +4, +3, +2 and +1 a neighbouring N has moved into the vacant site and left its own, which makes another defect. So a level between such a charge and another joins two different defects. Bare: In HSE06 these atoms have left their sites in the clean stack, by up to 2.1 Å: in charge +4, +3 and +2, O151 and O225; in charge +1, N125, O151 and O225. The energies and levels of such a charge include that rearrangement. Bare: In charge +1 the atoms ended in different forms in HSE06 and r²SCAN, so part of their difference is one of structure. Bare: In HSE06's charge +4, +3, +2 and +1 the stack has rebonded well beyond the defect, and an atom over 5 Å away has moved by over 1 Å. Its energy and levels include that rearrangement. With the passivant: In HSE06's charge +5, +4, +3 and +2 a neighbouring N has moved into the vacant site and left its own, which makes another defect. So a level between such a charge and another joins two different defects. With the passivant: In HSE06 these atoms have left their sites in the clean stack, by up to 2.1 Å: in charge +5, +4, +3 and +2, O151 and O225. The energies and levels of such a charge include that rearrangement. With the passivant: In HSE06's charge +5, +4, +3 and +2 the stack has rebonded well beyond the defect, and an atom over 5 Å away has moved by over 1 Å. Its energy and levels include that rearrangement. "}, {"member": "2 H", "note": "Bare: In HSE06's charge +4, +3, +2 and +1 a neighbouring N has moved into the vacant site and left its own, which makes another defect. So a level between such a charge and another joins two different defects. Bare: In HSE06 these atoms have left their sites in the clean stack, by up to 2.1 Å: in charge +4, +3 and +2, O151 and O225; in charge +1, N125, O151 and O225. The energies and levels of such a charge include that rearrangement. Bare: In charge +1 the atoms ended in different forms in HSE06 and r²SCAN, so part of their difference is one of structure. Bare: In HSE06's charge +4, +3, +2 and +1 the stack has rebonded well beyond the defect, and an atom over 5 Å away has moved by over 1 Å. Its energy and levels include that rearrangement. With the passivant: In HSE06 these atoms have left their sites in the clean stack, by up to 2.4 Å: in charge +5, +4 and +3, N125, O151 and O225; in charge +2 and +1, N125 and O151. The energies and levels of such a charge include that rearrangement. With the passivant: In charge +1 the atoms ended in different forms in HSE06 and r²SCAN, so part of their difference is one of structure. With the passivant: In HSE06's charge +5 the stack has rebonded well beyond the defect, and an atom over 5 Å away has moved by over 1 Å. Its energy and levels include that rearrangement. ", "HSE06": 0.07, "TASK": -0.2}]}, {"quantity": "the level +4/+3 with the passivant, in eV over the valence edge of GaN", "methods_and_checks": ["Plane-wave PAW DFT, with waves that fade out about a cutoff of 510 eV and end at 561, the one k-point (¼, ¼, ¼) and 0.01 eV of Gaussian smearing. The meta-GGA r²SCAN and the screened hybrid HSE06 each relaxed all the atoms, at a fixed lattice. The learned potential PET-MAD proposed the forms. Each defect is in its lowest held charge, and a group such as OH is whole unless a note says otherwise. A layer's band edges are calculated apart, in the same functional on a k-mesh, and lined up by the potential at its inner atoms. They are the bulk material's, and lack a thin layer's confinement, though a monolayer's are those of the lone sheet. A crystal's have r²SCAN's shift from spin–orbit coupling, which nothing else has, and a glass's lie in the tails of its bands. Against 10 measured activation energies of H₂'s reaction with dangling bonds and of the H's loss, with zero-point terms, HSE06 was 0.35 eV off on average (16% of their size). That missed our marks, but beat predicting no change between like cases. The others' mean misses were: HISS 0.36 eV (17%), r²SCAN 0.39 eV (18%). At the Si and Ge of a channel, its barriers counted from H₂ in the gas were on average 0.33 eV too low (21%), and its energies to free an H atom 0.48 eV too high (18%). Some of the measured barriers count from H₂ dissolved in the oxide, which could move that first error by 0.1 eV (6%) either way. Those are all in Si, SiGe, SiC or SiO₂, and no other material's, passivant's or step's energy was checked. r²SCAN's anharmonic X–H stretches were on average 2.6% from 12 measured ones, some of them on free surfaces. That failed our check, as it did no better between like cases than predicting no change. Against 10 measured levels of dangling bonds at Si and SiC under SiO₂, HSE06 was 0.58 eV off on average (28% of the gap). That failed our check, as it did no better between like cases than predicting no change. On Si its +1/0 levels were on average 0.31 eV too low (28%), and its 0/−1 levels 0.13 eV too high (12%). On SiC those of a C adatom over a second-layer C, which may not be the measured centre, were 2.01 eV too high (62%). On the hollow site, which was tried afterwards, its +1/0 level was 0.43 eV too low (13%), and its 0/−1 level 0.92 eV too high (28%). Against 46 measured levels of main-group defects in bulk crystals, placed in the middle of such stacks' channels, HSE06 gave a value for 43, and was 0.13 eV off on average (7% of the gap). That missed our marks, but beat predicting no change between like cases. Against 24 measured levels of transition metals placed likewise, HSE06 was 0.18 eV off on average (13% of the gap). That passed our check. Against 9 measured levels in insulators, which are less surely assigned, HSE06 gave a value for 7, and was 0.54 eV off on average (8% of the insulator's calculated gap), mostly too low. That missed our marks, but beat predicting no change between like cases. Against 36 measured valence offsets at insulators, HSE06 was 0.73 eV off on average (36% of their size), mostly too low. That missed our marks, but beat predicting no change between like cases. HSE06's isotropic hyperfine couplings were a median of 22% from 9 measured ones. That missed our marks, but beat predicting no change between like cases. For Al₂O₃ on GaN(0001), the HSE06 barrier for holes from GaN into amorphous Al₂O₃, at its (0001) face, is 0.65 eV (60%) under the median of 5 laboratories' measurements, which span 1.4 eV. For Al₂O₃ on GaN(0001), the HSE06 barrier for holes from GaN into amorphous Al₂O₃, at its (000-1) face, is 0.56 eV (28%) under one laboratory's measurement. For Al₂O₃ on GaN(0001), the HSE06 barrier for electrons from GaN into amorphous Al₂O₃, at its (0001) face, is 0.40 eV (18%) under one laboratory's measurement. On Al₂O₃ on GaN(0001): The disorder of so small a cell leaves a built-in field of about 0.9 V/nm in the film, in HSE06, which shifts its levels with depth. The Al₂O₃ has partly ordered, following the crystal, with its O in five planes, so it is no true glass, though its band edges are taken as the glass's."], "members": [{"member": "H", "note": "Bare: In HSE06's charge +4, +3, +2 and +1 a neighbouring N has moved into the vacant site and left its own, which makes another defect. So a level between such a charge and another joins two different defects. Bare: In HSE06 these atoms have left their sites in the clean stack, by up to 2.1 Å: in charge +4, +3 and +2, O151 and O225; in charge +1, N125, O151 and O225. The energies and levels of such a charge include that rearrangement. Bare: In charge +1 the atoms ended in different forms in HSE06 and r²SCAN, so part of their difference is one of structure. Bare: In HSE06's charge +4, +3, +2 and +1 the stack has rebonded well beyond the defect, and an atom over 5 Å away has moved by over 1 Å. Its energy and levels include that rearrangement. With the passivant: In HSE06's charge +5, +4, +3 and +2 a neighbouring N has moved into the vacant site and left its own, which makes another defect. So a level between such a charge and another joins two different defects. With the passivant: In HSE06 these atoms have left their sites in the clean stack, by up to 2.1 Å: in charge +5, +4, +3 and +2, O151 and O225. The energies and levels of such a charge include that rearrangement. With the passivant: In HSE06's charge +5, +4, +3 and +2 the stack has rebonded well beyond the defect, and an atom over 5 Å away has moved by over 1 Å. Its energy and levels include that rearrangement. ", "HSE06": 0.5, "HISS": 0.77, "TASK": 0.03, "r²SCAN": -0.07}, {"member": "2 H", "note": "Bare: In HSE06's charge +4, +3, +2 and +1 a neighbouring N has moved into the vacant site and left its own, which makes another defect. So a level between such a charge and another joins two different defects. Bare: In HSE06 these atoms have left their sites in the clean stack, by up to 2.1 Å: in charge +4, +3 and +2, O151 and O225; in charge +1, N125, O151 and O225. The energies and levels of such a charge include that rearrangement. Bare: In charge +1 the atoms ended in different forms in HSE06 and r²SCAN, so part of their difference is one of structure. Bare: In HSE06's charge +4, +3, +2 and +1 the stack has rebonded well beyond the defect, and an atom over 5 Å away has moved by over 1 Å. Its energy and levels include that rearrangement. With the passivant: In HSE06 these atoms have left their sites in the clean stack, by up to 2.4 Å: in charge +5, +4 and +3, N125, O151 and O225; in charge +2 and +1, N125 and O151. The energies and levels of such a charge include that rearrangement. With the passivant: In charge +1 the atoms ended in different forms in HSE06 and r²SCAN, so part of their difference is one of structure. With the passivant: In HSE06's charge +5 the stack has rebonded well beyond the defect, and an atom over 5 Å away has moved by over 1 Å. Its energy and levels include that rearrangement. ", "HSE06": 0.14, "HISS": 0.43, "TASK": -0.38, "r²SCAN": -0.43}], "agreement": {"margin": 0.05, "HISS against HSE06": {"on_each_member's_sign": {"agree": 2, "disagree": 0}, "on_each_pair's_order": {"agree": 1, "disagree": 0}, "mean_difference": 0.28, "mean_absolute_difference_as_percent_of_the_mean_size": 87.5, "mean_absolute_difference_in_changes_between_members_as_percent_of_their_mean_size": 5.6}, "TASK against HSE06": {"on_each_member's_sign": {"agree": 0, "disagree": 1, "too_close_to_tell": 1}, "on_each_pair's_order": {"agree": 1, "disagree": 0}, "mean_difference": -0.495, "mean_absolute_difference_as_percent_of_the_mean_size": 154.7, "mean_absolute_difference_in_changes_between_members_as_percent_of_their_mean_size": 13.9}, "r²SCAN against HSE06": {"on_each_member's_sign": {"agree": 0, "disagree": 2}, "on_each_pair's_order": {"agree": 1, "disagree": 0}, "mean_difference": -0.57, "mean_absolute_difference_as_percent_of_the_mean_size": 178.1, "mean_absolute_difference_in_changes_between_members_as_percent_of_their_mean_size": 0.0}}}, {"quantity": "the level +3/+2 with the passivant, in eV over the valence edge of GaN", "methods_and_checks": ["Plane-wave PAW DFT, with waves that fade out about a cutoff of 510 eV and end at 561, the one k-point (¼, ¼, ¼) and 0.01 eV of Gaussian smearing. The meta-GGA r²SCAN and the screened hybrid HSE06 each relaxed all the atoms, at a fixed lattice. The learned potential PET-MAD proposed the forms. Each defect is in its lowest held charge, and a group such as OH is whole unless a note says otherwise. A layer's band edges are calculated apart, in the same functional on a k-mesh, and lined up by the potential at its inner atoms. They are the bulk material's, and lack a thin layer's confinement, though a monolayer's are those of the lone sheet. A crystal's have r²SCAN's shift from spin–orbit coupling, which nothing else has, and a glass's lie in the tails of its bands. Against 10 measured activation energies of H₂'s reaction with dangling bonds and of the H's loss, with zero-point terms, HSE06 was 0.35 eV off on average (16% of their size). That missed our marks, but beat predicting no change between like cases. The others' mean misses were: HISS 0.36 eV (17%), r²SCAN 0.39 eV (18%). At the Si and Ge of a channel, its barriers counted from H₂ in the gas were on average 0.33 eV too low (21%), and its energies to free an H atom 0.48 eV too high (18%). Some of the measured barriers count from H₂ dissolved in the oxide, which could move that first error by 0.1 eV (6%) either way. Those are all in Si, SiGe, SiC or SiO₂, and no other material's, passivant's or step's energy was checked. r²SCAN's anharmonic X–H stretches were on average 2.6% from 12 measured ones, some of them on free surfaces. That failed our check, as it did no better between like cases than predicting no change. Against 10 measured levels of dangling bonds at Si and SiC under SiO₂, HSE06 was 0.58 eV off on average (28% of the gap). That failed our check, as it did no better between like cases than predicting no change. On Si its +1/0 levels were on average 0.31 eV too low (28%), and its 0/−1 levels 0.13 eV too high (12%). On SiC those of a C adatom over a second-layer C, which may not be the measured centre, were 2.01 eV too high (62%). On the hollow site, which was tried afterwards, its +1/0 level was 0.43 eV too low (13%), and its 0/−1 level 0.92 eV too high (28%). Against 46 measured levels of main-group defects in bulk crystals, placed in the middle of such stacks' channels, HSE06 gave a value for 43, and was 0.13 eV off on average (7% of the gap). That missed our marks, but beat predicting no change between like cases. Against 24 measured levels of transition metals placed likewise, HSE06 was 0.18 eV off on average (13% of the gap). That passed our check. Against 9 measured levels in insulators, which are less surely assigned, HSE06 gave a value for 7, and was 0.54 eV off on average (8% of the insulator's calculated gap), mostly too low. That missed our marks, but beat predicting no change between like cases. Against 36 measured valence offsets at insulators, HSE06 was 0.73 eV off on average (36% of their size), mostly too low. That missed our marks, but beat predicting no change between like cases. HSE06's isotropic hyperfine couplings were a median of 22% from 9 measured ones. That missed our marks, but beat predicting no change between like cases. For Al₂O₃ on GaN(0001), the HSE06 barrier for holes from GaN into amorphous Al₂O₃, at its (0001) face, is 0.65 eV (60%) under the median of 5 laboratories' measurements, which span 1.4 eV. For Al₂O₃ on GaN(0001), the HSE06 barrier for holes from GaN into amorphous Al₂O₃, at its (000-1) face, is 0.56 eV (28%) under one laboratory's measurement. For Al₂O₃ on GaN(0001), the HSE06 barrier for electrons from GaN into amorphous Al₂O₃, at its (0001) face, is 0.40 eV (18%) under one laboratory's measurement. On Al₂O₃ on GaN(0001): The disorder of so small a cell leaves a built-in field of about 0.9 V/nm in the film, in HSE06, which shifts its levels with depth. The Al₂O₃ has partly ordered, following the crystal, with its O in five planes, so it is no true glass, though its band edges are taken as the glass's."], "members": [{"member": "H", "note": "Bare: In HSE06's charge +4, +3, +2 and +1 a neighbouring N has moved into the vacant site and left its own, which makes another defect. So a level between such a charge and another joins two different defects. Bare: In HSE06 these atoms have left their sites in the clean stack, by up to 2.1 Å: in charge +4, +3 and +2, O151 and O225; in charge +1, N125, O151 and O225. The energies and levels of such a charge include that rearrangement. Bare: In charge +1 the atoms ended in different forms in HSE06 and r²SCAN, so part of their difference is one of structure. Bare: In HSE06's charge +4, +3, +2 and +1 the stack has rebonded well beyond the defect, and an atom over 5 Å away has moved by over 1 Å. Its energy and levels include that rearrangement. With the passivant: In HSE06's charge +5, +4, +3 and +2 a neighbouring N has moved into the vacant site and left its own, which makes another defect. So a level between such a charge and another joins two different defects. With the passivant: In HSE06 these atoms have left their sites in the clean stack, by up to 2.1 Å: in charge +5, +4, +3 and +2, O151 and O225. The energies and levels of such a charge include that rearrangement. With the passivant: In HSE06's charge +5, +4, +3 and +2 the stack has rebonded well beyond the defect, and an atom over 5 Å away has moved by over 1 Å. Its energy and levels include that rearrangement. ", "HSE06": 1.45, "HISS": 1.86, "TASK": 1.03, "r²SCAN": 0.9}, {"member": "2 H", "note": "Bare: In HSE06's charge +4, +3, +2 and +1 a neighbouring N has moved into the vacant site and left its own, which makes another defect. So a level between such a charge and another joins two different defects. Bare: In HSE06 these atoms have left their sites in the clean stack, by up to 2.1 Å: in charge +4, +3 and +2, O151 and O225; in charge +1, N125, O151 and O225. The energies and levels of such a charge include that rearrangement. Bare: In charge +1 the atoms ended in different forms in HSE06 and r²SCAN, so part of their difference is one of structure. Bare: In HSE06's charge +4, +3, +2 and +1 the stack has rebonded well beyond the defect, and an atom over 5 Å away has moved by over 1 Å. Its energy and levels include that rearrangement. With the passivant: In HSE06 these atoms have left their sites in the clean stack, by up to 2.4 Å: in charge +5, +4 and +3, N125, O151 and O225; in charge +2 and +1, N125 and O151. The energies and levels of such a charge include that rearrangement. With the passivant: In charge +1 the atoms ended in different forms in HSE06 and r²SCAN, so part of their difference is one of structure. With the passivant: In HSE06's charge +5 the stack has rebonded well beyond the defect, and an atom over 5 Å away has moved by over 1 Å. Its energy and levels include that rearrangement. ", "HSE06": 0.75, "HISS": 1.12, "TASK": 0.52, "r²SCAN": 0.23}], "agreement": {"margin": 0.05, "HISS against HSE06": {"on_each_member's_sign": {"agree": 2, "disagree": 0}, "on_each_pair's_order": {"agree": 1, "disagree": 0}, "mean_difference": 0.39, "mean_absolute_difference_as_percent_of_the_mean_size": 35.5, "mean_absolute_difference_in_changes_between_members_as_percent_of_their_mean_size": 5.7}, "TASK against HSE06": {"on_each_member's_sign": {"agree": 2, "disagree": 0}, "on_each_pair's_order": {"agree": 1, "disagree": 0}, "mean_difference": -0.325, "mean_absolute_difference_as_percent_of_the_mean_size": 29.5, "mean_absolute_difference_in_changes_between_members_as_percent_of_their_mean_size": 27.1}, "r²SCAN against HSE06": {"on_each_member's_sign": {"agree": 2, "disagree": 0}, "on_each_pair's_order": {"agree": 1, "disagree": 0}, "mean_difference": -0.535, "mean_absolute_difference_as_percent_of_the_mean_size": 48.6, "mean_absolute_difference_in_changes_between_members_as_percent_of_their_mean_size": 4.3}}}, {"quantity": "the level +2/+1 with the passivant, in eV over the valence edge of GaN", "methods_and_checks": ["Plane-wave PAW DFT, with waves that fade out about a cutoff of 510 eV and end at 561, the one k-point (¼, ¼, ¼) and 0.01 eV of Gaussian smearing. The meta-GGA r²SCAN and the screened hybrid HSE06 each relaxed all the atoms, at a fixed lattice. The learned potential PET-MAD proposed the forms. Each defect is in its lowest held charge, and a group such as OH is whole unless a note says otherwise. A layer's band edges are calculated apart, in the same functional on a k-mesh, and lined up by the potential at its inner atoms. They are the bulk material's, and lack a thin layer's confinement, though a monolayer's are those of the lone sheet. A crystal's have r²SCAN's shift from spin–orbit coupling, which nothing else has, and a glass's lie in the tails of its bands. Against 10 measured activation energies of H₂'s reaction with dangling bonds and of the H's loss, with zero-point terms, HSE06 was 0.35 eV off on average (16% of their size). That missed our marks, but beat predicting no change between like cases. The others' mean misses were: HISS 0.36 eV (17%), r²SCAN 0.39 eV (18%). At the Si and Ge of a channel, its barriers counted from H₂ in the gas were on average 0.33 eV too low (21%), and its energies to free an H atom 0.48 eV too high (18%). Some of the measured barriers count from H₂ dissolved in the oxide, which could move that first error by 0.1 eV (6%) either way. Those are all in Si, SiGe, SiC or SiO₂, and no other material's, passivant's or step's energy was checked. r²SCAN's anharmonic X–H stretches were on average 2.6% from 12 measured ones, some of them on free surfaces. That failed our check, as it did no better between like cases than predicting no change. Against 10 measured levels of dangling bonds at Si and SiC under SiO₂, HSE06 was 0.58 eV off on average (28% of the gap). That failed our check, as it did no better between like cases than predicting no change. On Si its +1/0 levels were on average 0.31 eV too low (28%), and its 0/−1 levels 0.13 eV too high (12%). On SiC those of a C adatom over a second-layer C, which may not be the measured centre, were 2.01 eV too high (62%). On the hollow site, which was tried afterwards, its +1/0 level was 0.43 eV too low (13%), and its 0/−1 level 0.92 eV too high (28%). Against 46 measured levels of main-group defects in bulk crystals, placed in the middle of such stacks' channels, HSE06 gave a value for 43, and was 0.13 eV off on average (7% of the gap). That missed our marks, but beat predicting no change between like cases. Against 24 measured levels of transition metals placed likewise, HSE06 was 0.18 eV off on average (13% of the gap). That passed our check. Against 9 measured levels in insulators, which are less surely assigned, HSE06 gave a value for 7, and was 0.54 eV off on average (8% of the insulator's calculated gap), mostly too low. That missed our marks, but beat predicting no change between like cases. Against 36 measured valence offsets at insulators, HSE06 was 0.73 eV off on average (36% of their size), mostly too low. That missed our marks, but beat predicting no change between like cases. HSE06's isotropic hyperfine couplings were a median of 22% from 9 measured ones. That missed our marks, but beat predicting no change between like cases. For Al₂O₃ on GaN(0001), the HSE06 barrier for holes from GaN into amorphous Al₂O₃, at its (0001) face, is 0.65 eV (60%) under the median of 5 laboratories' measurements, which span 1.4 eV. For Al₂O₃ on GaN(0001), the HSE06 barrier for holes from GaN into amorphous Al₂O₃, at its (000-1) face, is 0.56 eV (28%) under one laboratory's measurement. For Al₂O₃ on GaN(0001), the HSE06 barrier for electrons from GaN into amorphous Al₂O₃, at its (0001) face, is 0.40 eV (18%) under one laboratory's measurement. On Al₂O₃ on GaN(0001): The disorder of so small a cell leaves a built-in field of about 0.9 V/nm in the film, in HSE06, which shifts its levels with depth. The Al₂O₃ has partly ordered, following the crystal, with its O in five planes, so it is no true glass, though its band edges are taken as the glass's."], "members": [{"member": "H", "note": "In HSE06 these two charges are never the lowest together. Bare: In HSE06's charge +4, +3, +2 and +1 a neighbouring N has moved into the vacant site and left its own, which makes another defect. So a level between such a charge and another joins two different defects. Bare: In HSE06 these atoms have left their sites in the clean stack, by up to 2.1 Å: in charge +4, +3 and +2, O151 and O225; in charge +1, N125, O151 and O225. The energies and levels of such a charge include that rearrangement. Bare: In charge +1 the atoms ended in different forms in HSE06 and r²SCAN, so part of their difference is one of structure. Bare: In HSE06's charge +4, +3, +2 and +1 the stack has rebonded well beyond the defect, and an atom over 5 Å away has moved by over 1 Å. Its energy and levels include that rearrangement. With the passivant: In HSE06's charge +5, +4, +3 and +2 a neighbouring N has moved into the vacant site and left its own, which makes another defect. So a level between such a charge and another joins two different defects. With the passivant: In HSE06 these atoms have left their sites in the clean stack, by up to 2.1 Å: in charge +5, +4, +3 and +2, O151 and O225. The energies and levels of such a charge include that rearrangement. With the passivant: In HSE06's charge +5, +4, +3 and +2 the stack has rebonded well beyond the defect, and an atom over 5 Å away has moved by over 1 Å. Its energy and levels include that rearrangement. ", "HSE06": 2.01, "HISS": 2.13, "TASK": 1.45, "r²SCAN": 1.29}, {"member": "2 H", "note": "In HSE06 these two charges are never the lowest together. Bare: In HSE06's charge +4, +3, +2 and +1 a neighbouring N has moved into the vacant site and left its own, which makes another defect. So a level between such a charge and another joins two different defects. Bare: In HSE06 these atoms have left their sites in the clean stack, by up to 2.1 Å: in charge +4, +3 and +2, O151 and O225; in charge +1, N125, O151 and O225. The energies and levels of such a charge include that rearrangement. Bare: In charge +1 the atoms ended in different forms in HSE06 and r²SCAN, so part of their difference is one of structure. Bare: In HSE06's charge +4, +3, +2 and +1 the stack has rebonded well beyond the defect, and an atom over 5 Å away has moved by over 1 Å. Its energy and levels include that rearrangement. With the passivant: In HSE06 these atoms have left their sites in the clean stack, by up to 2.4 Å: in charge +5, +4 and +3, N125, O151 and O225; in charge +2 and +1, N125 and O151. The energies and levels of such a charge include that rearrangement. With the passivant: In charge +1 the atoms ended in different forms in HSE06 and r²SCAN, so part of their difference is one of structure. With the passivant: In HSE06's charge +5 the stack has rebonded well beyond the defect, and an atom over 5 Å away has moved by over 1 Å. Its energy and levels include that rearrangement. ", "HSE06": 1.61, "HISS": 2.03, "TASK": 1.12, "r²SCAN": 0.96}, {"member": "3 H", "note": "In HSE06 these two charges are never the lowest together. Bare: In HSE06's charge +4, +3, +2 and +1 a neighbouring N has moved into the vacant site and left its own, which makes another defect. So a level between such a charge and another joins two different defects. Bare: In HSE06 these atoms have left their sites in the clean stack, by up to 2.1 Å: in charge +4, +3 and +2, O151 and O225; in charge +1, N125, O151 and O225. The energies and levels of such a charge include that rearrangement. Bare: In charge +1 the atoms ended in different forms in HSE06 and r²SCAN, so part of their difference is one of structure. Bare: In HSE06's charge +4, +3, +2 and +1 the stack has rebonded well beyond the defect, and an atom over 5 Å away has moved by over 1 Å. Its energy and levels include that rearrangement. With the passivant: In charge +1 the atoms ended in different forms in HSE06 and r²SCAN, so part of their difference is one of structure.", "HSE06": 0.5, "HISS": 0.84, "TASK": -0.53}]}, {"quantity": "the level +2/−1 with the passivant, in eV over the valence edge of GaN", "methods_and_checks": ["Plane-wave PAW DFT, with waves that fade out about a cutoff of 510 eV and end at 561, the one k-point (¼, ¼, ¼) and 0.01 eV of Gaussian smearing. The meta-GGA r²SCAN and the screened hybrid HSE06 each relaxed all the atoms, at a fixed lattice. The learned potential PET-MAD proposed the forms. Each defect is in its lowest held charge, and a group such as OH is whole unless a note says otherwise. A layer's band edges are calculated apart, in the same functional on a k-mesh, and lined up by the potential at its inner atoms. They are the bulk material's, and lack a thin layer's confinement, though a monolayer's are those of the lone sheet. A crystal's have r²SCAN's shift from spin–orbit coupling, which nothing else has, and a glass's lie in the tails of its bands. Against 10 measured activation energies of H₂'s reaction with dangling bonds and of the H's loss, with zero-point terms, HSE06 was 0.35 eV off on average (16% of their size). That missed our marks, but beat predicting no change between like cases. The others' mean misses were: HISS 0.36 eV (17%), r²SCAN 0.39 eV (18%). At the Si and Ge of a channel, its barriers counted from H₂ in the gas were on average 0.33 eV too low (21%), and its energies to free an H atom 0.48 eV too high (18%). Some of the measured barriers count from H₂ dissolved in the oxide, which could move that first error by 0.1 eV (6%) either way. Those are all in Si, SiGe, SiC or SiO₂, and no other material's, passivant's or step's energy was checked. r²SCAN's anharmonic X–H stretches were on average 2.6% from 12 measured ones, some of them on free surfaces. That failed our check, as it did no better between like cases than predicting no change. Against 10 measured levels of dangling bonds at Si and SiC under SiO₂, HSE06 was 0.58 eV off on average (28% of the gap). That failed our check, as it did no better between like cases than predicting no change. On Si its +1/0 levels were on average 0.31 eV too low (28%), and its 0/−1 levels 0.13 eV too high (12%). On SiC those of a C adatom over a second-layer C, which may not be the measured centre, were 2.01 eV too high (62%). On the hollow site, which was tried afterwards, its +1/0 level was 0.43 eV too low (13%), and its 0/−1 level 0.92 eV too high (28%). Against 46 measured levels of main-group defects in bulk crystals, placed in the middle of such stacks' channels, HSE06 gave a value for 43, and was 0.13 eV off on average (7% of the gap). That missed our marks, but beat predicting no change between like cases. Against 24 measured levels of transition metals placed likewise, HSE06 was 0.18 eV off on average (13% of the gap). That passed our check. Against 9 measured levels in insulators, which are less surely assigned, HSE06 gave a value for 7, and was 0.54 eV off on average (8% of the insulator's calculated gap), mostly too low. That missed our marks, but beat predicting no change between like cases. Against 36 measured valence offsets at insulators, HSE06 was 0.73 eV off on average (36% of their size), mostly too low. That missed our marks, but beat predicting no change between like cases. HSE06's isotropic hyperfine couplings were a median of 22% from 9 measured ones. That missed our marks, but beat predicting no change between like cases. For Al₂O₃ on GaN(0001), the HSE06 barrier for holes from GaN into amorphous Al₂O₃, at its (0001) face, is 0.65 eV (60%) under the median of 5 laboratories' measurements, which span 1.4 eV. For Al₂O₃ on GaN(0001), the HSE06 barrier for holes from GaN into amorphous Al₂O₃, at its (000-1) face, is 0.56 eV (28%) under one laboratory's measurement. For Al₂O₃ on GaN(0001), the HSE06 barrier for electrons from GaN into amorphous Al₂O₃, at its (0001) face, is 0.40 eV (18%) under one laboratory's measurement. On Al₂O₃ on GaN(0001): The disorder of so small a cell leaves a built-in field of about 0.9 V/nm in the film, in HSE06, which shifts its levels with depth. The Al₂O₃ has partly ordered, following the crystal, with its O in five planes, so it is no true glass, though its band edges are taken as the glass's."], "members": [{"member": "H", "note": "Bare: In HSE06's charge +4, +3, +2 and +1 a neighbouring N has moved into the vacant site and left its own, which makes another defect. So a level between such a charge and another joins two different defects. Bare: In HSE06 these atoms have left their sites in the clean stack, by up to 2.1 Å: in charge +4, +3 and +2, O151 and O225; in charge +1, N125, O151 and O225. The energies and levels of such a charge include that rearrangement. Bare: In charge +1 the atoms ended in different forms in HSE06 and r²SCAN, so part of their difference is one of structure. Bare: In HSE06's charge +4, +3, +2 and +1 the stack has rebonded well beyond the defect, and an atom over 5 Å away has moved by over 1 Å. Its energy and levels include that rearrangement. With the passivant: In HSE06's charge +5, +4, +3 and +2 a neighbouring N has moved into the vacant site and left its own, which makes another defect. So a level between such a charge and another joins two different defects. With the passivant: In HSE06 these atoms have left their sites in the clean stack, by up to 2.1 Å: in charge +5, +4, +3 and +2, O151 and O225. The energies and levels of such a charge include that rearrangement. With the passivant: In HSE06's charge +5, +4, +3 and +2 the stack has rebonded well beyond the defect, and an atom over 5 Å away has moved by over 1 Å. Its energy and levels include that rearrangement. ", "HSE06": 1.47, "HISS": 1.75, "TASK": 0.74, "r²SCAN": 0.79}, {"member": "2 H", "note": "Bare: In HSE06's charge +4, +3, +2 and +1 a neighbouring N has moved into the vacant site and left its own, which makes another defect. So a level between such a charge and another joins two different defects. Bare: In HSE06 these atoms have left their sites in the clean stack, by up to 2.1 Å: in charge +4, +3 and +2, O151 and O225; in charge +1, N125, O151 and O225. The energies and levels of such a charge include that rearrangement. Bare: In charge +1 the atoms ended in different forms in HSE06 and r²SCAN, so part of their difference is one of structure. Bare: In HSE06's charge +4, +3, +2 and +1 the stack has rebonded well beyond the defect, and an atom over 5 Å away has moved by over 1 Å. Its energy and levels include that rearrangement. With the passivant: In HSE06 these atoms have left their sites in the clean stack, by up to 2.4 Å: in charge +5, +4 and +3, N125, O151 and O225; in charge +2 and +1, N125 and O151. The energies and levels of such a charge include that rearrangement. With the passivant: In charge +1 the atoms ended in different forms in HSE06 and r²SCAN, so part of their difference is one of structure. With the passivant: In HSE06's charge +5 the stack has rebonded well beyond the defect, and an atom over 5 Å away has moved by over 1 Å. Its energy and levels include that rearrangement. ", "HSE06": 1.17, "HISS": 1.59, "TASK": 0.42, "r²SCAN": 0.53}], "agreement": {"margin": 0.05, "HISS against HSE06": {"on_each_member's_sign": {"agree": 2, "disagree": 0}, "on_each_pair's_order": {"agree": 1, "disagree": 0}, "mean_difference": 0.35, "mean_absolute_difference_as_percent_of_the_mean_size": 26.5, "mean_absolute_difference_in_changes_between_members_as_percent_of_their_mean_size": 46.7}, "TASK against HSE06": {"on_each_member's_sign": {"agree": 2, "disagree": 0}, "on_each_pair's_order": {"agree": 1, "disagree": 0}, "mean_difference": -0.74, "mean_absolute_difference_as_percent_of_the_mean_size": 56.1, "mean_absolute_difference_in_changes_between_members_as_percent_of_their_mean_size": 6.7}, "r²SCAN against HSE06": {"on_each_member's_sign": {"agree": 2, "disagree": 0}, "on_each_pair's_order": {"agree": 1, "disagree": 0}, "mean_difference": -0.66, "mean_absolute_difference_as_percent_of_the_mean_size": 50.0, "mean_absolute_difference_in_changes_between_members_as_percent_of_their_mean_size": 13.3}}}, {"quantity": "the level +1/0 with the passivant, in eV over the valence edge of GaN", "methods_and_checks": ["Plane-wave PAW DFT, with waves that fade out about a cutoff of 510 eV and end at 561, the one k-point (¼, ¼, ¼) and 0.01 eV of Gaussian smearing. The meta-GGA r²SCAN and the screened hybrid HSE06 each relaxed all the atoms, at a fixed lattice. The learned potential PET-MAD proposed the forms. Each defect is in its lowest held charge, and a group such as OH is whole unless a note says otherwise. A layer's band edges are calculated apart, in the same functional on a k-mesh, and lined up by the potential at its inner atoms. They are the bulk material's, and lack a thin layer's confinement, though a monolayer's are those of the lone sheet. A crystal's have r²SCAN's shift from spin–orbit coupling, which nothing else has, and a glass's lie in the tails of its bands. Against 10 measured activation energies of H₂'s reaction with dangling bonds and of the H's loss, with zero-point terms, HSE06 was 0.35 eV off on average (16% of their size). That missed our marks, but beat predicting no change between like cases. The others' mean misses were: HISS 0.36 eV (17%), r²SCAN 0.39 eV (18%). At the Si and Ge of a channel, its barriers counted from H₂ in the gas were on average 0.33 eV too low (21%), and its energies to free an H atom 0.48 eV too high (18%). Some of the measured barriers count from H₂ dissolved in the oxide, which could move that first error by 0.1 eV (6%) either way. Those are all in Si, SiGe, SiC or SiO₂, and no other material's, passivant's or step's energy was checked. r²SCAN's anharmonic X–H stretches were on average 2.6% from 12 measured ones, some of them on free surfaces. That failed our check, as it did no better between like cases than predicting no change. Against 10 measured levels of dangling bonds at Si and SiC under SiO₂, HSE06 was 0.58 eV off on average (28% of the gap). That failed our check, as it did no better between like cases than predicting no change. On Si its +1/0 levels were on average 0.31 eV too low (28%), and its 0/−1 levels 0.13 eV too high (12%). On SiC those of a C adatom over a second-layer C, which may not be the measured centre, were 2.01 eV too high (62%). On the hollow site, which was tried afterwards, its +1/0 level was 0.43 eV too low (13%), and its 0/−1 level 0.92 eV too high (28%). Against 46 measured levels of main-group defects in bulk crystals, placed in the middle of such stacks' channels, HSE06 gave a value for 43, and was 0.13 eV off on average (7% of the gap). That missed our marks, but beat predicting no change between like cases. Against 24 measured levels of transition metals placed likewise, HSE06 was 0.18 eV off on average (13% of the gap). That passed our check. Against 9 measured levels in insulators, which are less surely assigned, HSE06 gave a value for 7, and was 0.54 eV off on average (8% of the insulator's calculated gap), mostly too low. That missed our marks, but beat predicting no change between like cases. Against 36 measured valence offsets at insulators, HSE06 was 0.73 eV off on average (36% of their size), mostly too low. That missed our marks, but beat predicting no change between like cases. HSE06's isotropic hyperfine couplings were a median of 22% from 9 measured ones. That missed our marks, but beat predicting no change between like cases. For Al₂O₃ on GaN(0001), the HSE06 barrier for holes from GaN into amorphous Al₂O₃, at its (0001) face, is 0.65 eV (60%) under the median of 5 laboratories' measurements, which span 1.4 eV. For Al₂O₃ on GaN(0001), the HSE06 barrier for holes from GaN into amorphous Al₂O₃, at its (000-1) face, is 0.56 eV (28%) under one laboratory's measurement. For Al₂O₃ on GaN(0001), the HSE06 barrier for electrons from GaN into amorphous Al₂O₃, at its (0001) face, is 0.40 eV (18%) under one laboratory's measurement. On Al₂O₃ on GaN(0001): The disorder of so small a cell leaves a built-in field of about 0.9 V/nm in the film, in HSE06, which shifts its levels with depth. The Al₂O₃ has partly ordered, following the crystal, with its O in five planes, so it is no true glass, though its band edges are taken as the glass's."], "members": [{"member": "H", "note": "In HSE06 these two charges are never the lowest together. Bare: In HSE06's charge +4, +3, +2 and +1 a neighbouring N has moved into the vacant site and left its own, which makes another defect. So a level between such a charge and another joins two different defects. Bare: In HSE06 these atoms have left their sites in the clean stack, by up to 2.1 Å: in charge +4, +3 and +2, O151 and O225; in charge +1, N125, O151 and O225. The energies and levels of such a charge include that rearrangement. Bare: In charge +1 the atoms ended in different forms in HSE06 and r²SCAN, so part of their difference is one of structure. Bare: In HSE06's charge +4, +3, +2 and +1 the stack has rebonded well beyond the defect, and an atom over 5 Å away has moved by over 1 Å. Its energy and levels include that rearrangement. With the passivant: In HSE06's charge +5, +4, +3 and +2 a neighbouring N has moved into the vacant site and left its own, which makes another defect. So a level between such a charge and another joins two different defects. With the passivant: In HSE06 these atoms have left their sites in the clean stack, by up to 2.1 Å: in charge +5, +4, +3 and +2, O151 and O225. The energies and levels of such a charge include that rearrangement. With the passivant: In HSE06's charge +5, +4, +3 and +2 the stack has rebonded well beyond the defect, and an atom over 5 Å away has moved by over 1 Å. Its energy and levels include that rearrangement. ", "HSE06": 1.05, "HISS": 1.35, "TASK": -0.04, "r²SCAN": 0.2}, {"member": "2 H", "note": "In HSE06 these two charges are never the lowest together. Bare: In HSE06's charge +4, +3, +2 and +1 a neighbouring N has moved into the vacant site and left its own, which makes another defect. So a level between such a charge and another joins two different defects. Bare: In HSE06 these atoms have left their sites in the clean stack, by up to 2.1 Å: in charge +4, +3 and +2, O151 and O225; in charge +1, N125, O151 and O225. The energies and levels of such a charge include that rearrangement. Bare: In charge +1 the atoms ended in different forms in HSE06 and r²SCAN, so part of their difference is one of structure. Bare: In HSE06's charge +4, +3, +2 and +1 the stack has rebonded well beyond the defect, and an atom over 5 Å away has moved by over 1 Å. Its energy and levels include that rearrangement. With the passivant: In HSE06 these atoms have left their sites in the clean stack, by up to 2.4 Å: in charge +5, +4 and +3, N125, O151 and O225; in charge +2 and +1, N125 and O151. The energies and levels of such a charge include that rearrangement. With the passivant: In charge +1 the atoms ended in different forms in HSE06 and r²SCAN, so part of their difference is one of structure. With the passivant: In HSE06's charge +5 the stack has rebonded well beyond the defect, and an atom over 5 Å away has moved by over 1 Å. Its energy and levels include that rearrangement. ", "HSE06": 0.76, "HISS": 1.14, "r²SCAN": -0.03}, {"member": "3 H", "note": "In HSE06 these two charges are never the lowest together. Bare: In HSE06's charge +4, +3, +2 and +1 a neighbouring N has moved into the vacant site and left its own, which makes another defect. So a level between such a charge and another joins two different defects. Bare: In HSE06 these atoms have left their sites in the clean stack, by up to 2.1 Å: in charge +4, +3 and +2, O151 and O225; in charge +1, N125, O151 and O225. The energies and levels of such a charge include that rearrangement. Bare: In charge +1 the atoms ended in different forms in HSE06 and r²SCAN, so part of their difference is one of structure. Bare: In HSE06's charge +4, +3, +2 and +1 the stack has rebonded well beyond the defect, and an atom over 5 Å away has moved by over 1 Å. Its energy and levels include that rearrangement. With the passivant: In charge +1 the atoms ended in different forms in HSE06 and r²SCAN, so part of their difference is one of structure.", "HSE06": 0.32, "HISS": 0.8, "TASK": -0.2, "r²SCAN": -0.17}]}, {"quantity": "the level 0/−1 with the passivant, in eV over the valence edge of GaN", "methods_and_checks": ["Plane-wave PAW DFT, with waves that fade out about a cutoff of 510 eV and end at 561, the one k-point (¼, ¼, ¼) and 0.01 eV of Gaussian smearing. The meta-GGA r²SCAN and the screened hybrid HSE06 each relaxed all the atoms, at a fixed lattice. The learned potential PET-MAD proposed the forms. Each defect is in its lowest held charge, and a group such as OH is whole unless a note says otherwise. A layer's band edges are calculated apart, in the same functional on a k-mesh, and lined up by the potential at its inner atoms. They are the bulk material's, and lack a thin layer's confinement, though a monolayer's are those of the lone sheet. A crystal's have r²SCAN's shift from spin–orbit coupling, which nothing else has, and a glass's lie in the tails of its bands. Against 10 measured activation energies of H₂'s reaction with dangling bonds and of the H's loss, with zero-point terms, HSE06 was 0.35 eV off on average (16% of their size). That missed our marks, but beat predicting no change between like cases. The others' mean misses were: HISS 0.36 eV (17%), r²SCAN 0.39 eV (18%). At the Si and Ge of a channel, its barriers counted from H₂ in the gas were on average 0.33 eV too low (21%), and its energies to free an H atom 0.48 eV too high (18%). Some of the measured barriers count from H₂ dissolved in the oxide, which could move that first error by 0.1 eV (6%) either way. Those are all in Si, SiGe, SiC or SiO₂, and no other material's, passivant's or step's energy was checked. r²SCAN's anharmonic X–H stretches were on average 2.6% from 12 measured ones, some of them on free surfaces. That failed our check, as it did no better between like cases than predicting no change. Against 10 measured levels of dangling bonds at Si and SiC under SiO₂, HSE06 was 0.58 eV off on average (28% of the gap). That failed our check, as it did no better between like cases than predicting no change. On Si its +1/0 levels were on average 0.31 eV too low (28%), and its 0/−1 levels 0.13 eV too high (12%). On SiC those of a C adatom over a second-layer C, which may not be the measured centre, were 2.01 eV too high (62%). On the hollow site, which was tried afterwards, its +1/0 level was 0.43 eV too low (13%), and its 0/−1 level 0.92 eV too high (28%). Against 46 measured levels of main-group defects in bulk crystals, placed in the middle of such stacks' channels, HSE06 gave a value for 43, and was 0.13 eV off on average (7% of the gap). That missed our marks, but beat predicting no change between like cases. Against 24 measured levels of transition metals placed likewise, HSE06 was 0.18 eV off on average (13% of the gap). That passed our check. Against 9 measured levels in insulators, which are less surely assigned, HSE06 gave a value for 7, and was 0.54 eV off on average (8% of the insulator's calculated gap), mostly too low. That missed our marks, but beat predicting no change between like cases. Against 36 measured valence offsets at insulators, HSE06 was 0.73 eV off on average (36% of their size), mostly too low. That missed our marks, but beat predicting no change between like cases. HSE06's isotropic hyperfine couplings were a median of 22% from 9 measured ones. That missed our marks, but beat predicting no change between like cases. For Al₂O₃ on GaN(0001), the HSE06 barrier for holes from GaN into amorphous Al₂O₃, at its (0001) face, is 0.65 eV (60%) under the median of 5 laboratories' measurements, which span 1.4 eV. For Al₂O₃ on GaN(0001), the HSE06 barrier for holes from GaN into amorphous Al₂O₃, at its (000-1) face, is 0.56 eV (28%) under one laboratory's measurement. For Al₂O₃ on GaN(0001), the HSE06 barrier for electrons from GaN into amorphous Al₂O₃, at its (0001) face, is 0.40 eV (18%) under one laboratory's measurement. On Al₂O₃ on GaN(0001): The disorder of so small a cell leaves a built-in field of about 0.9 V/nm in the film, in HSE06, which shifts its levels with depth. The Al₂O₃ has partly ordered, following the crystal, with its O in five planes, so it is no true glass, though its band edges are taken as the glass's."], "members": [{"member": "H", "note": "In HSE06 these two charges are never the lowest together. Bare: In HSE06's charge +4, +3, +2 and +1 a neighbouring N has moved into the vacant site and left its own, which makes another defect. So a level between such a charge and another joins two different defects. Bare: In HSE06 these atoms have left their sites in the clean stack, by up to 2.1 Å: in charge +4, +3 and +2, O151 and O225; in charge +1, N125, O151 and O225. The energies and levels of such a charge include that rearrangement. Bare: In charge +1 the atoms ended in different forms in HSE06 and r²SCAN, so part of their difference is one of structure. Bare: In HSE06's charge +4, +3, +2 and +1 the stack has rebonded well beyond the defect, and an atom over 5 Å away has moved by over 1 Å. Its energy and levels include that rearrangement. With the passivant: In HSE06's charge +5, +4, +3 and +2 a neighbouring N has moved into the vacant site and left its own, which makes another defect. So a level between such a charge and another joins two different defects. With the passivant: In HSE06 these atoms have left their sites in the clean stack, by up to 2.1 Å: in charge +5, +4, +3 and +2, O151 and O225. The energies and levels of such a charge include that rearrangement. With the passivant: In HSE06's charge +5, +4, +3 and +2 the stack has rebonded well beyond the defect, and an atom over 5 Å away has moved by over 1 Å. Its energy and levels include that rearrangement. ", "HSE06": 1.34, "HISS": 1.78, "TASK": 0.82, "r²SCAN": 0.87}, {"member": "2 H", "note": "In HSE06 these two charges are never the lowest together. Bare: In HSE06's charge +4, +3, +2 and +1 a neighbouring N has moved into the vacant site and left its own, which makes another defect. So a level between such a charge and another joins two different defects. Bare: In HSE06 these atoms have left their sites in the clean stack, by up to 2.1 Å: in charge +4, +3 and +2, O151 and O225; in charge +1, N125, O151 and O225. The energies and levels of such a charge include that rearrangement. Bare: In charge +1 the atoms ended in different forms in HSE06 and r²SCAN, so part of their difference is one of structure. Bare: In HSE06's charge +4, +3, +2 and +1 the stack has rebonded well beyond the defect, and an atom over 5 Å away has moved by over 1 Å. Its energy and levels include that rearrangement. With the passivant: In HSE06 these atoms have left their sites in the clean stack, by up to 2.4 Å: in charge +5, +4 and +3, N125, O151 and O225; in charge +2 and +1, N125 and O151. The energies and levels of such a charge include that rearrangement. With the passivant: In charge +1 the atoms ended in different forms in HSE06 and r²SCAN, so part of their difference is one of structure. With the passivant: In HSE06's charge +5 the stack has rebonded well beyond the defect, and an atom over 5 Å away has moved by over 1 Å. Its energy and levels include that rearrangement. ", "HSE06": 1.14, "HISS": 1.6, "TASK": 0.61, "r²SCAN": 0.66}], "agreement": {"margin": 0.05, "HISS against HSE06": {"on_each_member's_sign": {"agree": 2, "disagree": 0}, "on_each_pair's_order": {"agree": 1, "disagree": 0}, "mean_difference": 0.45, "mean_absolute_difference_as_percent_of_the_mean_size": 36.3, "mean_absolute_difference_in_changes_between_members_as_percent_of_their_mean_size": 10.0}, "TASK against HSE06": {"on_each_member's_sign": {"agree": 2, "disagree": 0}, "on_each_pair's_order": {"agree": 1, "disagree": 0}, "mean_difference": -0.525, "mean_absolute_difference_as_percent_of_the_mean_size": 42.3, "mean_absolute_difference_in_changes_between_members_as_percent_of_their_mean_size": 5.0}, "r²SCAN against HSE06": {"on_each_member's_sign": {"agree": 2, "disagree": 0}, "on_each_pair's_order": {"agree": 1, "disagree": 0}, "mean_difference": -0.475, "mean_absolute_difference_as_percent_of_the_mean_size": 38.3, "mean_absolute_difference_in_changes_between_members_as_percent_of_their_mean_size": 5.0}}}, {"quantity": "the level +2/0 with the passivant, in eV over the valence edge of GaN", "methods_and_checks": ["Plane-wave PAW DFT, with waves that fade out about a cutoff of 510 eV and end at 561, the one k-point (¼, ¼, ¼) and 0.01 eV of Gaussian smearing. The meta-GGA r²SCAN and the screened hybrid HSE06 each relaxed all the atoms, at a fixed lattice. The learned potential PET-MAD proposed the forms. Each defect is in its lowest held charge, and a group such as OH is whole unless a note says otherwise. A layer's band edges are calculated apart, in the same functional on a k-mesh, and lined up by the potential at its inner atoms. They are the bulk material's, and lack a thin layer's confinement, though a monolayer's are those of the lone sheet. A crystal's have r²SCAN's shift from spin–orbit coupling, which nothing else has, and a glass's lie in the tails of its bands. Against 10 measured activation energies of H₂'s reaction with dangling bonds and of the H's loss, with zero-point terms, HSE06 was 0.35 eV off on average (16% of their size). That missed our marks, but beat predicting no change between like cases. The others' mean misses were: HISS 0.36 eV (17%), r²SCAN 0.39 eV (18%). At the Si and Ge of a channel, its barriers counted from H₂ in the gas were on average 0.33 eV too low (21%), and its energies to free an H atom 0.48 eV too high (18%). Some of the measured barriers count from H₂ dissolved in the oxide, which could move that first error by 0.1 eV (6%) either way. Those are all in Si, SiGe, SiC or SiO₂, and no other material's, passivant's or step's energy was checked. r²SCAN's anharmonic X–H stretches were on average 2.6% from 12 measured ones, some of them on free surfaces. That failed our check, as it did no better between like cases than predicting no change. Against 10 measured levels of dangling bonds at Si and SiC under SiO₂, HSE06 was 0.58 eV off on average (28% of the gap). That failed our check, as it did no better between like cases than predicting no change. On Si its +1/0 levels were on average 0.31 eV too low (28%), and its 0/−1 levels 0.13 eV too high (12%). On SiC those of a C adatom over a second-layer C, which may not be the measured centre, were 2.01 eV too high (62%). On the hollow site, which was tried afterwards, its +1/0 level was 0.43 eV too low (13%), and its 0/−1 level 0.92 eV too high (28%). Against 46 measured levels of main-group defects in bulk crystals, placed in the middle of such stacks' channels, HSE06 gave a value for 43, and was 0.13 eV off on average (7% of the gap). That missed our marks, but beat predicting no change between like cases. Against 24 measured levels of transition metals placed likewise, HSE06 was 0.18 eV off on average (13% of the gap). That passed our check. Against 9 measured levels in insulators, which are less surely assigned, HSE06 gave a value for 7, and was 0.54 eV off on average (8% of the insulator's calculated gap), mostly too low. That missed our marks, but beat predicting no change between like cases. Against 36 measured valence offsets at insulators, HSE06 was 0.73 eV off on average (36% of their size), mostly too low. That missed our marks, but beat predicting no change between like cases. HSE06's isotropic hyperfine couplings were a median of 22% from 9 measured ones. That missed our marks, but beat predicting no change between like cases. For Al₂O₃ on GaN(0001), the HSE06 barrier for holes from GaN into amorphous Al₂O₃, at its (0001) face, is 0.65 eV (60%) under the median of 5 laboratories' measurements, which span 1.4 eV. For Al₂O₃ on GaN(0001), the HSE06 barrier for holes from GaN into amorphous Al₂O₃, at its (000-1) face, is 0.56 eV (28%) under one laboratory's measurement. For Al₂O₃ on GaN(0001), the HSE06 barrier for electrons from GaN into amorphous Al₂O₃, at its (0001) face, is 0.40 eV (18%) under one laboratory's measurement. On Al₂O₃ on GaN(0001): The disorder of so small a cell leaves a built-in field of about 0.9 V/nm in the film, in HSE06, which shifts its levels with depth. The Al₂O₃ has partly ordered, following the crystal, with its O in five planes, so it is no true glass, though its band edges are taken as the glass's."], "members": [{"member": "2 H", "note": "Bare: In HSE06's charge +4, +3, +2 and +1 a neighbouring N has moved into the vacant site and left its own, which makes another defect. So a level between such a charge and another joins two different defects. Bare: In HSE06 these atoms have left their sites in the clean stack, by up to 2.1 Å: in charge +4, +3 and +2, O151 and O225; in charge +1, N125, O151 and O225. The energies and levels of such a charge include that rearrangement. Bare: In charge +1 the atoms ended in different forms in HSE06 and r²SCAN, so part of their difference is one of structure. Bare: In HSE06's charge +4, +3, +2 and +1 the stack has rebonded well beyond the defect, and an atom over 5 Å away has moved by over 1 Å. Its energy and levels include that rearrangement. With the passivant: In HSE06 these atoms have left their sites in the clean stack, by up to 2.4 Å: in charge +5, +4 and +3, N125, O151 and O225; in charge +2 and +1, N125 and O151. The energies and levels of such a charge include that rearrangement. With the passivant: In charge +1 the atoms ended in different forms in HSE06 and r²SCAN, so part of their difference is one of structure. With the passivant: In HSE06's charge +5 the stack has rebonded well beyond the defect, and an atom over 5 Å away has moved by over 1 Å. Its energy and levels include that rearrangement. ", "HSE06": 1.18, "HISS": 1.59, "TASK": 0.33, "r²SCAN": 0.47}, {"member": "3 H", "note": "Bare: In HSE06's charge +4, +3, +2 and +1 a neighbouring N has moved into the vacant site and left its own, which makes another defect. So a level between such a charge and another joins two different defects. Bare: In HSE06 these atoms have left their sites in the clean stack, by up to 2.1 Å: in charge +4, +3 and +2, O151 and O225; in charge +1, N125, O151 and O225. The energies and levels of such a charge include that rearrangement. Bare: In charge +1 the atoms ended in different forms in HSE06 and r²SCAN, so part of their difference is one of structure. Bare: In HSE06's charge +4, +3, +2 and +1 the stack has rebonded well beyond the defect, and an atom over 5 Å away has moved by over 1 Å. Its energy and levels include that rearrangement. With the passivant: In charge +1 the atoms ended in different forms in HSE06 and r²SCAN, so part of their difference is one of structure.", "HSE06": 0.41, "HISS": 0.82, "TASK": -0.37, "r²SCAN": -0.22}], "agreement": {"margin": 0.05, "HISS against HSE06": {"on_each_member's_sign": {"agree": 2, "disagree": 0}, "on_each_pair's_order": {"agree": 1, "disagree": 0}, "mean_difference": 0.41, "mean_absolute_difference_as_percent_of_the_mean_size": 51.6, "mean_absolute_difference_in_changes_between_members_as_percent_of_their_mean_size": 0.0}, "TASK against HSE06": {"on_each_member's_sign": {"agree": 1, "disagree": 1}, "on_each_pair's_order": {"agree": 1, "disagree": 0}, "mean_difference": -0.815, "mean_absolute_difference_as_percent_of_the_mean_size": 102.5, "mean_absolute_difference_in_changes_between_members_as_percent_of_their_mean_size": 9.1}, "r²SCAN against HSE06": {"on_each_member's_sign": {"agree": 1, "disagree": 1}, "on_each_pair's_order": {"agree": 1, "disagree": 0}, "mean_difference": -0.67, "mean_absolute_difference_as_percent_of_the_mean_size": 84.3, "mean_absolute_difference_in_changes_between_members_as_percent_of_their_mean_size": 10.4}}}]}